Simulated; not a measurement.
{"title": "A matched pair for the selective deposition of HfO₂: Hf(NMe₂)₄, with no inhibitor, on W(110) and on Ta₂O₅", "precursor": "Hf(NMe₂)₄ [tetrakis(dimethylamido)hafnium]", "series": ["Selective deposition: Hf(NMe₂)₄ [tetrakis(dimethylamido)hafnium], with no inhibitor, on two surfaces. The first is bare W(110), and the second is each member in turn"], "method": "Plane-wave PAW DFT, on periodic slabs. Learned potentials quenched any glass and proposed the poses and paths, and r²SCAN+rVV10 refined the lowest, so it gives the structures, bond lengths and charges. The other functionals' energies are single points on those structures, with hybrids only where the slab has a gap. A lower pose or path may exist, and only a few sorts of first reaction were searched.", "known_errors": "Such calculations failed our test of whether they predict a measured selectivity. A kinetic rule, which we fixed beforehand, turned their energies into a call of growth on one surface, on the other, or with no selectivity. It was right for 22 of 50 published cases (44%), where always saying “no selectivity” is right for 25. Of the 25 selective cases it got 6 and had 3 backwards, and it called 9 of the other 25 selective. Where all the functionals agreed it was right for 19 of 38. On 24 further cases it got 11, as does that same guess. This tests the slabs, the energies and that rule together, and says nothing of any one energy's accuracy. The simpler comparisons of rates that are given here weren't tested themselves, and neither they nor the methods' agreement should be read as a forecast of whether or where a film grows. Each surface is one small, ideal patch, which is taken to stay as it is. A rate is that of the most reactive site that was found, however scarce, so a face with few such sites can seem as reactive as one with many. Steps, grain boundaries, dirt, later reactions, the precursor's decomposition in the gas and the growth of nuclei are left out, so a ratio of first steps' rates isn't a film's selectivity. This method's transition states missed our check against measurements: r²SCAN+rVV10 put 18 of 19, mostly of small molecules on silicon and metals, lower against the gas than experiments do, and was off by 0.38 eV on average (76% of their mean size, or 3.7 decades in a rate at 250 °C), and rev-vdW-DF2 by 0.30 eV (59%). A second check judged r²SCAN+rVV10's mean errors by pass marks that we fixed beforehand. Its measurements are mostly of small molecules, and its desorptions mostly of weakly bound ones, near 200 K. The 55 free-energy barriers to desorption from metals were 22% off, mostly too high, which passes, but is no better than guessing one value for all (rev-vdW-DF2 was 30% off, mostly too low, and misses). Without Au and Ag r²SCAN+rVV10's error is 32%, which would miss. The 31 on bare oxides and graphite were 18% off, which passes (rev-vdW-DF2 was 29% off, and misses). The 20 prefactors of desorption were 1.5 decades off, mostly too high, which only just passes, but is no better than guessing one value for all. The 16 free-energy barriers to a first reaction on metals were 26% off, mostly too low, which misses (rev-vdW-DF2 was 26% off, mostly too low, and misses). The 14 free-energy barriers to a layer's decomposition on metals were 51% off, mostly too high, which misses, and is no better than guessing one value for all (rev-vdW-DF2 was 50% off, and misses). The worst was four times too high, in a perfect layer that left its fragments no free site, and 3 more layers gave no value. The 10 chances that a precursor reacts at a collision were 4.2 decades off, too high in 8, which misses, and is no better than guessing one value for all (rev-vdW-DF2 was 4.0 decades off, too high in 8, and misses). About half of those references are our estimates from the dose that saturates a face, whereas the calculation is for its best site. The 12 chances that H₂ or CH₄ reacts at a collision with a metal were 1.6 decades off, too high in 12, which passes (rev-vdW-DF2 was 1.0 decades off, too high in 10, and passes). The 43 full layers' densities were 27% off, which misses. On metals the outcome was right for 42 of 43 molecules that react on heating, and 18 of 27 that leave whole, which misses. Another 5 of its slowest cases hadn't ended. No rate was checked for a precursor of Mo, Ru or Hf, on a native oxide, or for any precursor on a layer. The Ta₂O₅ slab isn't in its lowest form. The values here count from the slab as it was prepared, unless they say otherwise.", "definitions": "Energies are electronic ones, in eV, with no zero-point term. A binding energy, a top and a reaction energy count from the surface and the molecule apart, and are negative where they lie lower. A reaction's top is its highest saddle, or what stands in for one, and its products may lie higher still. Its barrier is that top above the whole molecule's bound state, as it's given. No barrier was searched between that state and the gas or a path's start, so the desorption barrier is taken as the binding's size. A reaction's values are those of the site where its path was followed, and its product may lie lower at another. A table of the fastest reaction's rates takes each method's own fastest at each temperature. A star marks what is bound to the surface, and ·H a molecule or ligand that has taken up a hydrogen.", "rates": {"about": "Rates are by transition-state theory, from each named method's energies on r²SCAN+rVV10's structures, with a value for each temperature. The spread is the range of the methods' logarithms. rev-vdW-DF2 and optB88-vdW are close kin, so their agreement shows little. Gases are ideal, with their translation, rigid rotation, symmetry number and spin. Calculated vibrations are r²SCAN+rVV10's harmonic ones, of the whole molecule and of the surface's light atoms that it engages. A small imaginary one counts as real, and any under 50 cm⁻¹ is raised to that. Estimated vibrations come from a rule of ours, which turns a gas's rigid motions into soft vibrations and is fitted to calculated ones, so their prefactors are only typical ones. On 919 calculated states, most of them outside that fit, it misses the free energy's thermal part by 12% on average (about 13-fold in a rate at 280 °C), and by far more with bulky ligands, so it's shifted to match a like calculated state where there is one. Every site is taken to cover 0.2 nm², to match the calculated one, to ignore its neighbours and to trap each molecule that strikes it while it's empty. Desorption follows from that by detailed balance. “At once” marks a constant over kT/h, about 10¹³ s⁻¹, where this theory fails and no spread is given. A reaction's rate is how fast an unreacted site is converted for good, if that were its only reaction. A product can fall back until its by-product leaves, or until a further step uses it up, which is assumed to take a second. Only the time that a site spends unreacted is counted, so a rate can exceed that step's. A reaction with no barrier, whose product lies below the bound molecule, is taken straight from the gas, with no wait as that molecule, so its rate is an upper limit. An H atom that splits off an arriving molecule on a metal is assumed not to return. The rate includes the wait for a molecule, so it can't exceed the collisions, and methods that all reach that limit may still differ on the barrier. Tunnelling, other conformers and a weakly bound molecule's free gliding are left out, so the spread isn't the whole error. These are single steps on an ideal face, and not rates of growth.", "celsius": [150, 250, 350], "pressures_Pa": {"precursor": 10}}, "surfaces": {"W(110)": {"is": "bare W(110)", "work_function_eV": {"r²SCAN+rVV10": 4.99}}, "Ta₂O₅": {"is": "amorphous Ta₂O₅ with 4.7 OH per nm²", "note": "This is one patch of 1.3 nm² of one glass, whose sites differ from each other and from other patches'.", "slab's_band_edges_from_the_vacuum_eV": {"r²SCAN+rVV10": {"highest_filled": -6.63, "lowest_empty": -2.87}, "HSE06-D3(BJ)": {"highest_filled": -7.41, "lowest_empty": -2.54}}}}, "precursor_on_the_clean_surfaces": {"W(110)": {"cell": "1.13 nm², 64 atoms before the gas, 3×3 k-points and 510 eV", "whole_molecule": {"held_by": "3 bonds between its Hf and the face's W and 3 bonds between its N and the face's W", "shortest_distances_Å": {"its Hf to the face's W": 2.97, "its N to the face's W": 2.3}, "its_most_stretched_bond": "Hf–N, by 7%", "bader_charge_of_the_bound_molecule_e": -0.37, "binding_energy_eV": {"r²SCAN+rVV10": -4.02, "rev-vdW-DF2": -3.41, "optB88-vdW": -3.36, "spread": "0.66 eV (16%)"}, "vibrations": "calculated", "desorption": {"log10_prefactor_per_second_at_250_C": 23.8, "log10_rate_constant_per_second": {"r²SCAN+rVV10": [-23.7, -14.6, -8.5], "rev-vdW-DF2": [-16.6, -8.8, -3.6], "optB88-vdW": [-15.9, -8.3, -3.2], "spread": [7.8, 6.3, 5.3]}}}, "fastest_reaction_by_r²SCAN+rVV10_at_250_C": {"equation": "Hf(NMe₂)₄ → C₈H₂₃HfN₄* + H*, by C–H scission", "sort": "scission of one of its C–H bonds", "lengths_at_its_top_Å": {"C–H, parting": 1.48}, "bader_charge_of_the_gas's_atoms_at_its_end_e": -1.24, "barrier_eV": {"r²SCAN+rVV10": 0.4, "rev-vdW-DF2": 0.37, "optB88-vdW": 0.44, "spread": "0.07 eV (18%)"}, "top_eV": {"r²SCAN+rVV10": -3.62, "rev-vdW-DF2": -3.04, "optB88-vdW": -2.92, "spread": "0.70 eV (19%)"}, "vibrations": "calculated", "log10_prefactor_per_second_at_250_C": 13.2}, "log10_rate_of_the_fastest_reaction_per_site_per_second": {"r²SCAN+rVV10": [4.1, 4.1, 4.0], "rev-vdW-DF2": [4.1, 4.1, 4.0], "optB88-vdW": [4.1, 4.1, 4.0], "spread": [0.0, 0.0, 0.0]}, "other_reactions": [{"equation": "Hf(NMe₂)₄ → Hf(NMe₂)₃* + NMe₂*", "doubts": ["Some of these results are doubtful; see the notes after them."], "r²SCAN+rVV10": {"top_eV": -3.58}, "notes_on_the_results": {"doubts": ["At 250 °C its product mostly falls back.", "One of its bonds parts where no saddle was located, so its saddle is that of another stage."]}}]}, "Ta₂O₅": {"cell": "1.27 nm², 102 atoms before the gas, 1×1 k-points and 540 eV", "whole_molecule": {"held_by": "1 bond between its N and the face's Ta, 1 bond between its Hf and the face's O and 1 hydrogen bond between its N and the face's H", "shortest_distances_Å": {"its N to the face's Ta": 2.14, "its Hf to the face's O": 2.17, "its N to the face's H": 1.75}, "its_most_stretched_bond": "Hf–N, by 15%", "bader_charge_of_the_bound_molecule_e": 0.25, "binding_energy_eV": {"r²SCAN+rVV10": -2.21, "rev-vdW-DF2": -1.83, "optB88-vdW": -2.18, "HSE06-D3(BJ)": -2.17, "ωB97M-V": -2.3, "spread": "0.47 eV (21%)"}, "vibrations": "calculated", "desorption": {"log10_prefactor_per_second_at_250_C": 22.9, "log10_rate_constant_per_second": {"r²SCAN+rVV10": [-1.7, 3.0, 6.2], "rev-vdW-DF2": [2.8, 6.7, 9.2], "optB88-vdW": [-1.3, 3.3, 6.5], "HSE06-D3(BJ)": [-1.3, 3.3, 6.5], "ωB97M-V": [-2.8, 2.1, 5.4], "spread": [5.6, 4.6, 3.8]}}}, "fastest_reaction_by_r²SCAN+rVV10_at_250_C": {"equation": "O–H* + Hf(NMe₂)₄ → O–Hf(NMe₂)₃* + HNMe₂", "doubts": ["Some of these results are doubtful; see the notes after them."], "sort": "exchange of its NMe₂ with the face's O–H", "desorption_barrier_of_the_by_product_eV": {"r²SCAN+rVV10": 0.85, "rev-vdW-DF2": 0.75, "optB88-vdW": 0.87, "HSE06-D3(BJ)": 0.8, "ωB97M-V": 0.88, "spread": "0.13 eV (15%)"}, "vibrations": "calculated and estimated", "notes_on_the_results": {"doubts": ["No barrier was found on the path to its product, so its rate is an upper limit."]}}, "log10_rate_of_the_fastest_reaction_per_site_per_second": {"r²SCAN+rVV10": [4.1, 4.1, 4.0], "rev-vdW-DF2": [4.1, 4.1, 4.0], "optB88-vdW": [4.1, 4.1, 4.0], "HSE06-D3(BJ)": [4.1, 4.1, 4.0], "ωB97M-V": [4.1, 4.1, 4.0], "spread": [0.0, 0.0, 0.0]}, "other_reactions": [{"equation": "Hf(NMe₂)₄ → HfC₈H₂₄N₄(H₂)*, with what it took from the face in brackets", "notes_on_the_results": {"doubts": ["No barrier was found."]}}, {"equation": "Hf(NMe₂)₄ → Hf(NMe₂)₃* + NMe₂*", "doubts": ["Some of these results are doubtful; see the notes after them."], "r²SCAN+rVV10": {"top_eV": -1.91}, "notes_on_the_results": {"doubts": ["At 250 °C its product mostly falls back.", "On its path the molecule comes near its periodic image, so the values include that contact.", "Its reaction energy is that of a lower form of the product, to which no way was calculated."]}}]}}, "comparison": {"about": "These are calculated steps on ideal slabs, and no forecast of whether or where a film grows, even where the methods agree. A rule that we built on such steps called 22 of 50 published cases of selective deposition rightly (44%), where always saying “no selectivity” gets 25. What follows comes from the same states as the rates above. The precursor's uptake is how often an empty site gains it for at least a second. Where the bound molecule stays that long, every collision is assumed to count, less any that a calculated saddle before that state turns back. Otherwise it's the collisions times the chance of its likeliest reaction that leaves its central atom there. It has a range where a product can fall back or carry that atom off, or where the whole molecule, if it ignored its neighbours, would fill most sites but leaves within a second, as the further step that uses that state up takes a second or no time. Where r²SCAN+rVV10 has a by-product leave within that second, its calculated exit is the further step, and gives no range.", "log10_of_the_precursor's_uptake_on_W(110)_over_that_on_Ta₂O₅": {"r²SCAN+rVV10": [0.0, 0.0, 0.0], "rev-vdW-DF2": [0.0, 0.0, 0.0], "optB88-vdW": [0.0, 0.0, 0.0], "spread": [0.0, 0.0, 0.0]}, "at_250_C": "By r²SCAN+rVV10, on W(110) the precursor binds by 4.0 eV and stays, and is assumed to be taken up at every collision, which is an upper limit, as any barrier on its way in is left out. On Ta₂O₅ the precursor is taken up by reacting (O–H* + Hf(NMe₂)₄ → O–Hf(NMe₂)₃* + HNMe₂), at about 10^4 s⁻¹. On Ta₂O₅ DFT didn't search for a barrier on the way to that path's start, so the rate may be too high. Its calculated uptake is within tenfold on the two by all 3 methods. It's over 1 s⁻¹ on both by all 3 methods."}, "run_times": {"about": "Measured hours of all the calculations that this pair draws on, most of which other records share. A card is a GPU.", "programs": ["dft", "dft", "PET-MAD-S 1.6.0", "simple-dftd3 1.7"], "r²SCAN+rVV10": {"core_hours": 435.11}, "rev-vdW-DF2": {"core_hours": 18.04}, "optB88-vdW": {"core_hours": 16.2}, "HSE06-D3(BJ)": {"core_hours": 2.92, "card_hours": 0.06}, "ωB97M-V": {"core_hours": 13.65, "card_hours": 0.14}, "searches, and other runs": {"core_hours": 131.46, "card_hours": 0.09}}}